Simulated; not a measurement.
{"formula": "Na2CoAgH6", "space_group": "P-3m1", "property": "orbital make-up of the electronic states", "method": {"name": "r²SCAN, with Löwdin's projections of the states", "program": "our DFT code", "known_error": "In our tests on 61 crystals, our DFT code and VASP agreed within 0.05 eV on a centre and 1 point on a share nine times in ten, but another choice of orbitals often changes a share by 10 to 60% of itself, and typically moves a centre by 0.1 eV, or by 0.3 for an early metal's d and 0.7 for a metal's p."}, "notes": ["Our DFT code projects the states on free atoms' orbitals, made orthogonal by Löwdin's method, and our own script averages over energy, so counts and shares are approximate.", "A shell's centre is the mean energy of the middle 80% of its filled states, over all its element's atoms, and its marks are the means around their 10% and 90% points. Its count includes its share of the bonds, so a formally empty shell has one too.", "Energies are from the valence-band top, and states are counted down to −12 eV. A shell may have gaps between its marks, so its centre is a mean and needn't be a level. Weight in a distant band can pull a mark far out, and the centre too.", "The shares of the highest filled and the lowest empty state are means over any states that are degenerate with them. Those within 0.3 eV can differ, since a flatter band nearby can outweigh that state.", "The rest of the states lies in shells that aren't named, such as most elements' outer s, or in no orbital, as between the atoms. Most metals' empty p shells aren't projected on, so their neighbours' counts and shares take in part of that weight.", "The remaining notes are on the crystal's structure and ground state.", "The gap in r²SCAN is typically 20 to 30% too narrow, by our tests.", "r²SCAN puts the magnetic metals Cr, Fe and Co too low in energy beside many of their compounds, so this crystal's energy above the hull may be too high."], "structure": {"cell": {"a": 5.038, "c": 5.09}, "sites": [["Na", "2d", "1/3", "2/3", 0.1636], ["Co", "1a", 0, 0, 0], ["Ag", "1b", 0, 0, 0.5], ["H", "6i", 0.1463, 0.8537, 0.8293]], "relaxed_in": "r²SCAN", "starting_structure": "a calculated one from the Alexandria database"}, "values": {"filled_shells": {"Co 3d": {"electrons_per_atom": 8.0, "centre_eV": -0.78, "lower_mark_eV": -3.5, "upper_mark_eV": 0.0}, "Ag 4d": {"electrons_per_atom": 9.8, "centre_eV": -3.15, "lower_mark_eV": -4.5, "upper_mark_eV": -1.1}, "H 1s": {"electrons_per_atom": 1.3, "centre_eV": -3.22, "lower_mark_eV": -6.0, "upper_mark_eV": -0.9}}, "shares_within_0.3_eV_of_the_valence_band_top_percent": {"Co 3d": 83, "Ag 4d": 7, "H 1s": 7, "the rest": 3}, "shares_within_0.3_eV_of_the_conduction_band_bottom_percent": {"Co 3d": 38, "H 1s": 25, "the rest": 37}, "shares_of_the_highest_filled_state_percent": {"Co 3d": 93, "Ag 4d": 6, "the rest": 1}, "shares_of_the_lowest_empty_state_percent": {"Co 3d": 40, "H 1s": 23, "the rest": 37}}, "ground_state": {"method": "r²SCAN", "program": "our DFT code", "energy_above_hull_meV_per_atom": 32, "magnetic_order": "none"}, "run_times": {"this_property": ["Our DFT code, r²SCAN single point with density of states (10 atoms, 180 k-points, 1,859-point k-mesh for the density of states): 8 s on 16 vCPUs (Intel Xeon)."]}}